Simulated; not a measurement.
{"formula": "AlAsO4", "space_group": "P3_121", "property": "large polarons", "method": {"name": "r²SCAN, by Fröhlich's model and Feynman's solution of it, from the band masses, the Born charges and the vibrations at Γ", "program": "dft", "known_error": "In our tests on six simple semiconductors and halides, the electrons' coupling lay within 20% of the value that follows from measurements in five (listed by Devreese, arXiv:cond-mat/0004497) and was half of it in CuCl (whose measured phonon we took from memory), and holes, edges of d or f bands and compounds of Pb, Bi or Po weren't tested."}, "notes": ["Spin–orbit coupling is left out. Where the edge is made of the p, d or f levels of As, it can change a mass severalfold, and the other values change with the mass.", "Masses are in electron masses, at the polar phonons' energy from each band edge, and α is the Fröhlich coupling. The model leaves out short-range forces, which can trap a carrier whatever its α.", "Here k is in the reciprocal vectors of the cell that is given.", "The remaining notes are on the crystal's structure and ground state.", "The gap in r²SCAN is typically 20 to 30% too narrow, by our tests."], "structure": {"cell": {"a": 5.039, "c": 11.272}, "sites": [["Al", "3a", 0.458, 0, "1/3"], ["As", "3b", 0.456, 0, "5/6"], ["O", "6c", 0.1094, 0.7024, 0.2807], ["O", "6c", 0.1185, 0.7143, 0.7864]], "relaxed_in": "r²SCAN", "starting_structure": "a measured one from the Crystallography Open Database"}, "values": {"electron_frohlich_coupling": 1.83, "electron_polaron_binding_meV": 146, "electron_polaron_mass_m_e": 0.71, "hole_frohlich_coupling": null, "hole_polaron_binding_meV": null, "hole_polaron_mass_m_e": null, "mean_longitudinal_polar_phonon_meV": 78}, "ground_state": {"method": "r²SCAN", "program": "dft", "energy_above_hull_meV_per_atom": 0, "magnetic_order": "none"}, "notes_on_the_results": {"notes": ["ε∞ is 2.56 and ε₀ is 4.93, and 1/ε∞ − 1/ε₀, as a mean over directions, is 0.188. The longitudinal polar modes that screen most lie between 39 and 129 meV. One mean stands for them only roughly.", "Electrons, at Γ: the conductivity mass is 0.50, and α uses ⟨√m⟩² = 0.50. Summed over the polar modes, α is 1.83, and with a mean phonon of 78 meV the length √(ħ/2mω) is 9.9 Å. The polaron is bound by 146 meV, and its mass is 0.71.", "Holes, at K: the conductivity mass is 5.5, and α uses ⟨√m⟩² = 8.2. Summed over the polar modes, α is 7.42, and with a mean phonon of 77 meV the length √(ħ/2mω) is 2.4 Å. The polaron is bound by 677 meV, and its mass is 980. With the band's anisotropy, the coupling is taken to add to the polaron's mass as α = 10.92 would in a round band. By direction and band, the masses run from about 1.9 to 19 or more, so one mass stands for them only roughly. The polaron's binding and mass are unsure, since so strongly coupled a carrier may well trap itself and hop, which a large polaron's model doesn't describe. None of these numbers for the holes counts as a value, since in r²SCAN another valley at a point near k = (0, 0.34, 0.27), or a flat stretch of the band, lies within 0.05 eV of their edge, and the model leaves that out."]}, "run_times": {"this_property": ["r²SCAN DFPT Γ-point phonons, permittivity and Born charges with their ground state (18 atoms, 50 k-points, 50-point k-mesh for the density and further k-points of its own for the field's response): 33 s on 16 vCPUs (AMD EPYC).", "r²SCAN single point with band energies, 2 runs (18 atoms, 50 k-points): 9 s (bands at 70 k-points) and 10 s (bands at 56 k-points) on 16 vCPUs (AMD EPYC).", "r²SCAN single point with band energies, 2 runs (18 atoms, 50 k-points): 10 s (bands at 14 k-points) and 13 s (bands at 18 k-points) on 4 vCPUs (AMD EPYC).", "Together these used 15 vCPU-minutes."]}}